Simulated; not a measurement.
{"subject": "Diffusion of N as an interstitial along the coincidence interface of B20 CoSi(001) with O-terminated α-quartz SiO2(0001)", "series": ["Interstitials diffusing along the coincidence interface of B20 CoSi(001) with O-terminated α-quartz SiO2(0001), in which the moving element changes", "Diffusion of N as an interstitial along interfaces of CoSi (B20), in which the liner or cap changes"], "method": "Plane-wave PAW r²SCAN, at a cutoff of 540 eV, with no spin–orbit coupling, zero-point energy, tunnelling or entropy. The periodic cell has 281 sites and one defect, 8.8 Å from its images. Its size is fixed, as are the atoms at its second interface, 11.4 Å away. The perfect crystal's cell has 128 sites, and meshes that are about as dense. A learned potential proposed the defect's forms and the hops between them, some of several atoms at once, from 4.5 Å into the CoSi, where heights are negative, to 1.0 Å beyond the interface. The guest wasn't tried on the sites of the SiO2 or inside that, where it may lie lower. An optimiser of ours then relaxed on r²SCAN's forces the forms that might be lowest, and the forms and saddles of the lowest routes, aiming at 0.03 eV/Å, on 3 k-points and with a Gaussian smearing of 0.25 eV. Those runs had no spin. Hops in which atoms pass from site to site in a ring round the cell, or that take an antisite about half its width from the rest of the defect, were left out. Each relaxed hop was traced from end to end, in steps that move no atom by more than about 1 Å, so a short one may have no points but its ends and its top. No frequencies were calculated. Each energy is a single point on 18 k-points, with a search for lower electronic states, extrapolated from a smearing of 0.15 eV. There the program solves a few k-points and interpolates to the rest, and the search's trials take a coarser mesh. The other methods are such single points on r²SCAN's deciding structures, on 18 k-points, scaled to their own volume of CoSi: PBEsol (510 eV, lengths × 1.0007) and RPBE (510 eV, lengths × 1.0174). Lengths, charges and moments are r²SCAN's. A route is a chain of hops that carries N on without end, at least partly along the named direction, and its migration barrier is its highest point over that defect's lowest form. Each migration barrier counts from the lowest state in its own cell, so where the interface binds the mover it can have a higher one than the crystal and still carry more.", "known_errors": "In random cases without a gap, a second search, twice as hard and on another potential, changed the easiest direction's value by 0.03 eV on average (2% of the mean value), and by over 0.1 eV in 4 of 32, and the other direction's by 0.02 eV on average (1% of the mean value), and by over 0.1 eV in 3 of 32. In tests, mostly of metals' grain boundaries, a new search in a cell of about twice the area changed the easiest direction's value by 0.15 eV on average (8% of the mean value), and by over 0.1 eV in 7 of 12, and the other direction's by 0.13 eV on average (6% of the mean value), and by over 0.1 eV in 3 of 11. One ordered boundary or interface at 0 K isn't a real one, which is more disordered and has many routes.", "lab_check": "This sort missed its lab check, of activation energies along wires' interfaces. Differences between liners or caps were off by 0.39 eV, or 128% of their measured size. Real liners and caps are often amorphous, and ours are crystals.", "clean_interface": {"method": "r²SCAN", "surface_cells_of_wire_and_partner": [8, 7], "angle_between_their_shortest_lattice_vectors_deg": 0.0, "wire_strain_percent": 0, "partner_principal_strains_percent": [2.9, 1.8], "wire_thickness_A": 11.4, "partner_thickness_A": 11.0, "wire_atoms_in_a_full_layer": 32, "wire_atoms_added_at_the_interface": 2, "wires_outer_layers": [{"atoms": 34, "spacing_from_the_partners_first_layer_A": 1.99}], "pairs_across_the_interface": {"Co-O": {"shortest_A": 1.89, "within_2.3_A": {"pairs_per_nm2": 2.6, "mean_A": 2.13}}, "Co-Si": {"shortest_A": 3.05}, "Si-O": {"shortest_A": 1.63, "within_2.12_A": {"pairs_per_nm2": 9.1, "mean_A": 1.69}}, "Si-Si": {"shortest_A": 2.9}}, "work_of_parting_one_layer_within_the_wire_J_m2": 3.19, "partner": "Every layer of it has distorted, by 0.24 to 0.76 Å.", "doubts": ["Some of these results are doubtful; see the notes after them."], "found_by": "learned potentials' searches over translations and the number of the wire's formula units, with the lowest forms relaxed in r²SCAN. The orientation and termination were chosen, and the interface was kept sharp.", "antisites": "The clean interface already has Si on a site of the crystal's Co (0.2 Å from the plane) and Co on a site of the crystal's Si (1.7 Å from the plane). Sites here are named by their atoms in the clean cell. So a guest or vacancy in such an atom's place is really on the other sublattice, and its binding includes that antisite's removal, while the other element in its place restores the crystal's order.", "notes_on_the_results": {"doubts": ["It has an electronic state 2.21 eV a cell below the one in which it was relaxed."]}}, "doubts": ["Some of these results are doubtful; see the notes after them."], "in_the_perfect_crystal": [{"defect": "N as an interstitial", "searched": {"PET-MAD": {"starts": 27, "forms": 2, "paths": 32}, "r²SCAN": {"forms": 2, "paths": 2}}, "forms": [{"form": "A", "N": {"neighbours_A": {"Si": [1.69, 1.7], "Co": [1.8, 1.98, 2.07]}, "next_atom_beyond_those_A": 2.69, "Voronoi_volume_A3": 7.5, "Bader_charge_e": -2.02, "moment_muB": 0.01}, "over_the_lowest_form_eV": {"r²SCAN": 0.0}}, {"form": "B", "N": {"neighbours_A": {"Si": [1.87, 1.87, 1.87], "Co": [1.91, 1.91, 1.92]}, "next_atom_beyond_those_A": 2.75, "Voronoi_volume_A3": 6.8, "Bader_charge_e": -2.11, "moment_muB": 0.08}, "over_the_lowest_form_eV": {"r²SCAN": 0.96}}], "main_hops": [{"hop": 1, "between_forms": ["A", "A"], "atoms_that_move_A": [["N", 1.71]], "N_at_the_top": {"neighbours_A": {"Si": [1.68, 1.81, 2.19], "Co": [1.77, 1.84]}, "next_atom_beyond_those_A": 2.78, "Voronoi_volume_A3": 7.6, "Bader_charge_e": -2.04}, "top_over_its_two_ends_eV": {"r²SCAN": [1.09, 1.09]}, "top_over_the_lowest_form_eV": {"r²SCAN": 1.09}}, {"hop": 2, "between_forms": ["A", "B"], "atoms_that_move_A": [["N", 1.51]], "N_at_the_top": {"neighbours_A": {"Si": [1.73, 1.82, 2.1], "Co": [1.84, 1.92, 2.24]}, "next_atom_beyond_those_A": 2.69, "Voronoi_volume_A3": 7.1, "Bader_charge_e": -2.01, "moment_muB": 0.02}, "top_over_its_two_ends_eV": {"r²SCAN": [1.09, 0.13]}, "top_over_the_lowest_form_eV": {"r²SCAN": 1.09}}], "lowest_route_in_any_direction": {"hops_in_a_repeat": 6, "repeat_A": 4.38, "highest_hop": 2, "migration_barrier_eV": {"r²SCAN": 1.09, "PBEsol": 0.98, "RPBE": 0.94}}}], "at_the_interface": [{"defect": "N as an interstitial", "searched": {"PET-MAD": {"starts": 224, "forms": 134, "paths": 501}, "r²SCAN": {"forms": 45, "paths": 15, "further_tops_looked_at": 12}}, "forms": [{"form": "A", "N": {"height_A": -0.67, "neighbours_A": {"Si": [1.76, 1.76], "Co": [1.91, 2.01]}, "next_atom_beyond_those_A": 2.6, "Voronoi_volume_A3": 11.0, "Bader_charge_e": -2.0, "moment_muB": -0.01}, "atoms_between_sites": ["N", "Si"], "host_atoms_well_off_their_sites": 1, "over_the_lowest_form_eV": {"r²SCAN": 0.0}}], "main_hops": [], "lowest_route_along_[100]": "None was finished.", "lowest_route_along_[010]": "None was finished."}], "no_result": "These searches give no migration barrier along the interface.", "notes_on_the_results": {"doubts": ["For N as an interstitial, at the interface: its lowest form also has Si of the clean cell over 0.7 Å from any site, as when the guest pushes an atom aside or takes its place, or the other material flexes.", "For N as an interstitial, at the interface: in r²SCAN, PBEsol and RPBE, the cell without the defect is magnetic, which may be an artefact.", "For N as an interstitial, at the interface: the final single point at its lowest form is magnetic, which lowers it by 2.39 eV in r²SCAN, 0.08 eV in PBEsol and 0.33 eV in RPBE, and it wasn't relaxed in that state.", "r²SCAN gives CoSi moments here that are probably that functional's error, and which have moved its values at such interfaces by up to about 30%. So the other methods are the better guide."]}, "run_times": ["search for forms and paths on the learned potential PET-MAD (282 atoms): 24,880 s on 16 vCPUs (AMD EPYC).", "r²SCAN relaxations of forms, paths and saddles in the DFT code, 77 runs (282 atoms): 538 to 9,327 s each on 16 vCPUs (AMD EPYC 9755, Intel Xeon, Intel Xeon 6975P-C, Intel Xeon Platinum 8259CL, Intel Xeon Platinum 8488C).", "search for forms and paths on the learned potential PET-MAD, 10 runs (129 to 282 atoms): 2 to 11,738 s each on 8 vCPUs (AMD EPYC, Intel Xeon).", "r²SCAN single point, with a search for lower electronic states, in the DFT code, 5 runs (129 to 282 atoms): 46 to 339 s each on one H100.", "PBEsol stresses of the perfect crystal, for its lattice, in the DFT code (8 atoms): 11 s on 16 vCPUs (AMD EPYC).", "PBEsol single point, with a search for lower electronic states, in the DFT code, 4 runs (129 to 282 atoms): 25 to 133 s each on one H100.", "RPBE stresses of the perfect crystal, for its lattice, in the DFT code (8 atoms): 11 s on 16 vCPUs (AMD EPYC).", "RPBE single point, with a search for lower electronic states, in the DFT code, 4 runs (129 to 282 atoms): 25 to 170 s each on one H100.", "r²SCAN single point, with a search for lower electronic states, in the DFT code, 2 runs (128 to 281 atoms): 40 to 598 s each on one H200.", "PBEsol single point, with a search for lower electronic states, in the DFT code, 2 runs (128 to 281 atoms): 23 to 128 s each on one H200.", "RPBE single point, with a search for lower electronic states, in the DFT code, 2 runs (128 to 281 atoms): 27 to 135 s each on one H200.", "r²SCAN relaxations of forms, paths and saddles in the DFT code, 4 runs (129 atoms): 248 to 1,517 s each on 8 vCPUs (AMD EPYC, Intel Xeon)."]}